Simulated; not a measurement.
{"formula": "CsHSO4", "space_group": "P2_1/c", "property": "lattice thermal conductivity", "of": {"temperature_K": 600}, "method": {"name": "the phonons' Boltzmann equation with three-phonon, four-phonon and isotope scattering, and wave-like tunnelling between branches, on forces from r²SCAN", "program": "The DFT code, phono3py 4.13 and FourPhonon 1.3, with our own scripts for the force constants", "known_error": "In our tests near 300 K, some in PBEsol, crystals that were too anharmonic for this method or had imaginary modes came out at 0.3 to 4 times the measured value."}, "notes": ["The crystal is taken as perfectly ordered, and any mixing of its elements on one kind of site, as in a solid solution, would usually lower the conductivity, and greatly if their masses differ widely.", "Wavevectors q are in the reciprocal axes of the conventional cell.", "The remaining notes are on the crystal's structure and ground state.", "The gap in r²SCAN is typically 20 to 30% too narrow, by our tests."], "caution": "Some of these results are doubtful; see the notes after them.", "values": {"conductivity_W_per_m_K": null}, "structure": {"cell": {"a": 7.634, "b": 8.083, "c": 7.823, "beta": 105.03}, "sites": [["Cs", "4e", 0.2147, 0.1255, 0.1867], ["H", "4e", 0.3562, 0.6486, 0.9892], ["S", "4e", 0.2486, 0.638, 0.2184], ["O", "4e", 0.098, 0.7406, 0.1237], ["O", "4e", 0.1956, 0.0055, 0.8041], ["O", "4e", 0.3408, 0.5616, 0.0767], ["O", "4e", 0.3922, 0.7368, 0.3374]], "relaxed_in": "r²SCAN", "starting_structure": "a calculated one from the Materials Project"}, "ground_state": {"method": "r²SCAN", "program": "dft", "energy_above_hull_meV_per_atom": 0, "magnetic_order": "none"}, "notes_on_the_results": {"notes": ["The conductivity isn't settled, since at 600 K the calculated widths of its phonons are on average 63.2% of their frequencies, counting none as over 100%, and we trust this perturbation theory only up to 8%. Without four-phonon scattering, whose calculated rates are unsure once they are so high, the mean width would be 9.2%. The fitted force constants give no imaginary phonon.", "The solution itself came to 2.27 W/(m K), as a mean over directions. That and the figures below may be far off, and count as no values. In our tests, crystals that were too anharmonic mostly came out at 0.4 to 0.9 times their measured conductivities, but CuI at 4 times. The force constants were fitted to the forces in 70 randomly displaced supercells, with Born charges found by perturbation theory with r²SCAN.", "By direction, the solution came to 1.91 W/(m K) along a, 2.65 along b and 2.12 along c, and its principal values are 1.82, 2.33 and 2.65. The lowest lies 25° from a. These values by direction aren't settled, since the mesh of phonons is too coarse for them.", "The heat capacity is 2.00 MJ/(m³ K). In displacements as large as classical thermal motion's, the cubic forces are 20% of the harmonic ones. The strongest bonds set that figure, which says little of a loosely held atom. Over all the modes, most of which carry little heat, the phonons' widths are on average 63.2% of their frequencies, and would be 9.2% without four-phonon scattering. Four-phonon collisions make 77% of the scattering of those that carry the heat.", "Half of the heat is carried by phonons below 37 cm⁻¹, and nine tenths below 597, in a spectrum that reaches 2981 and whose widest gap runs from 1359 to 2863. Half is carried by free paths of over 0.26 nm, in modes that hold 1.2% of the heat capacity. Half is carried by phonons that are faster than 1.4 km/s, and half by those that live longer than 0.31 ps. These medians follow whichever modes still carry the heat, so more scattering can raise them.", "By frequency, in steps of 100 cm⁻¹ from zero, the shares of the heat are 55, 3, 1, 0, 21, 14, 0, 0 and 2%, with 4% above 900. By branch, counted from the lowest at each wavevector, the first 6 carry 17, 20, 14, 1, 0 and 0%, and the other 78 together 48%.", "These are the 8 modes with the largest shares of the heat on this mesh of 175 wavevectors, each with its number of equivalent wavevectors, its frequency, speed and lifetime, and their joint share: branch 1 at q = (0, 1/5, 0), ×2, 13 cm⁻¹, 1.5 km/s, 2.0 ps, 4.4%; branch 1 at q = (0, 0, 1/5), ×2, 12 cm⁻¹, 1.6 km/s, 1.6 ps, 4.4%; branch 3 at q = (1/7, 0, 0), ×2, 21 cm⁻¹, 3.2 km/s, 0.55 ps, 4.0%; branch 2 at q = (1/7, 1/5, 0), ×4, 20 cm⁻¹, 1.8 km/s, 0.69 ps, 3.8%; branch 2 at q = (1/7, 0, −1/5), ×2, 16 cm⁻¹, 1.7 km/s, 1.3 ps, 3.4%; branch 3 at q = (1/7, 1/5, 0), ×4, 29 cm⁻¹, 2.4 km/s, 0.31 ps, 2.9%; branch 2 at q = (0, 1/5, 0), ×2, 14 cm⁻¹, 1.8 km/s, 0.81 ps, 2.6%; branch 3 at q = (1/7, 0, −1/5), ×2, 29 cm⁻¹, 2.7 km/s, 0.34 ps, 2.4%. The modes nearest Γ also stand for the longer waves that the mesh misses, so their shares, and those of the lowest frequencies, depend on the mesh. The four-phonon rates are sampled at random, so the lifetime and share of a mode that is scattered mostly that way can be far off.", "It would be 7% higher without four-phonon scattering, the same with one isotope of each element, and the same by relaxation times, which treat every collision as resisting the flow. Tunnelling between modes gives 99% of it, or 2.2 W/(m K), which is left out of the shares of the heat above. In grains of 100 nm, whose walls scatter every phonon, it is 2.27 W/(m K), or 100% as much. That includes 2.2 W/(m K) of tunnelling, which was calculated again with the walls' scattering added to the modes' widths. Of the heat in those grains, tunnelling aside, half is carried below 38 cm⁻¹ and nine tenths below 597, and the lowest three branches carry 50%. Tunnelling isn't calculated again for the mean values without four-phonon scattering and with one isotope of each element, but is held at 2.2 W/(m K).", "By the fitted force constants, the lowest optical mode at Γ is 41 cm⁻¹, with 70% of its kinetic energy on Cs, 19% on O and 10% on S; and the lowest mode of the waves that double the cell, at q = (1/2, 0, 0), is 19 cm⁻¹, moving the atoms mostly along c, with 58% of its kinetic energy on Cs, 28% on O and 14% on S. Under 40 cm⁻¹ the fit can be off by tens of cm⁻¹, and can hide a weak instability. A mode can be low because its atoms are heavy, so these shares needn't show which atom is held most loosely.", "At 600 K its phonons are strongly damped. Heat then also shifts their frequencies, which is left out, and can change the value by a third or more. The widths and the four-phonon share may be too high, and the conductivity too low, since the crystal has stiff bonds, with phonons up to 2981 cm⁻¹, and where such bonds swing, as in a molecular ion, this method can overstate four-phonon scattering. Hydrogen's zero-point motion is large, and its effect on the force constants is left out. In our test, r²SCAN gave LiH 1.5 times its measured conductivity, and NaH 3 times a pressed pellet's.", "In its harmonic spectrum, by frozen waves, a mode at Γ or on the zone's boundary is too soft, beside the calculation's noise, to be sure of its frequency or that it's real."]}, "run_times": {"this_property": ["Drawing of randomly displaced supercells: 3 s on 4 vCPUs (AMD EPYC).", "r²SCAN single point, 72 runs: from 8 s (84 atoms, 4 k-points) to 26 s (140 atoms, 4 k-points) on 16 vCPUs, summing to 17 min.", "r²SCAN single point, 2 runs (112 atoms, 1 k-point): 16 s each on 4 vCPUs (Intel Xeon).", "r²SCAN DFPT permittivity and Born charges with their ground state (28 atoms, 3×3×3 k-mesh, further k-points of its own for the field's response): 21 s on 16 vCPUs (AMD EPYC).", "phono3py and FourPhonon, phonon Boltzmann transport with three-phonon scattering and randomly sampled four-phonon processes, after a fit of force constants to given forces (28 atoms, 175 three-phonon q-points): 7.1 min on 16 vCPUs (AMD EPYC).", "Together these used 6.4 vCPU-hours."]}}